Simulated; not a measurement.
{"formula": "BaNiF6", "space_group": "R-3m", "property": "point defect", "of": {"defect": "F vacancy"}, "method": {"name": "r²SCAN supercell at one k-point, searched from several starting structures in PBEsol, corrected for its size, and set against HSE06's band edges", "program": "VASP 6.6.1, with our DFT code for the band edges and the permittivity, and pydefect 0.10.1 for the correction", "known_error": "Seven anion vacancies' levels were 0.6 eV from measured ones on average; formation energies were 0.5 eV off for Schottky and Frenkel pairs, nearly all in halides, and a like calculation of neutral oxygen vacancies was 0.8 eV off."}, "notes": ["Charges from +1 to −1 were calculated, in a supercell of 64 atoms whose images lie 9.6 Å apart. There, at one mean-value k-point, away from Γ, VASP relaxed four defect structures with PBEsol, and then, with r²SCAN, the best at each charge that the defect held. A relaxation stops, often at its first step in the second functional, once it is predicted to gain under 4 meV more in the first or 8 meV in the second, and that gain is counted. One that runs out of steps may have up to 50 meV left. The size correction (after Kumagai and Oba) uses a static permittivity of 7.2 to 8.1 by axis.", "The host's Ni may turn high-spin beside a defect, which wasn't sought, so lower states may have been missed.", "The remaining notes are on the crystal's structure and ground state.", "The gap of a halide in r²SCAN is typically 25 to 35% too narrow, by our tests."], "caution": "Some of these results are doubtful; see the notes after them.", "structure": {"cell": {"a": 7.32, "c": 6.966}, "sites": [["Ba", "3a", 0, 0, 0], ["Ni", "3b", 0, 0, 0.5], ["F", "18h", 0.1126, 0.8874, 0.6518]], "relaxed_in": "r²SCAN", "starting_structure": "a calculated one from the Materials Project"}, "values": {"stable_charges": null, "transition_levels": null, "formation_energy_with_fermi_level_at_valence_band_top_eV": null, "formation_energy_with_fermi_level_in_mid_gap_eV": null}, "ground_state": {"method": "r²SCAN", "program": "our DFT code", "energy_above_hull_meV_per_atom": 0, "magnetic_order": "none"}, "notes_on_the_results": {"notes": ["The band edges are HSE06's, by our DFT code, 4.1 eV apart. Aligned by the mean electrostatic potential, HSE06's valence-band top lies 1.29 eV below r²SCAN's, and its conduction-band bottom 0.69 eV above r²SCAN's, whose gap is 2.09 eV with the supercell's settings. Unless it is said below, a deep level stays put while those edges move, so its depth changes by that edge's shift.", "The defect's levels aren't settled, since at a charge of 0 a run didn't finish or didn't settle.", "The study goes on without counting those runs of the defect, so none of the numbers below is settled. As the Fermi level rises through the gap, the defect's charge goes from +1 to 0, then −1. (+1/0) lies 1.54 eV above the valence-band top and 2.54 eV below the conduction-band bottom. (0/−1) lies 4.07 eV above the valence-band top and 0.00 eV below the conduction-band bottom. A missing state could only deepen the donor level.", "At a charge of +1, its nearest Ni (at first 1.78 Å away) moves about 0.05 Å outwards. At a charge of 0, with one unpaired electron and 81% of the atoms' spin on one Ni, its nearest Ni (at first 1.78 Å away) moves about 0.05 Å outwards. At a charge of −1, its nearest Ni (at first 1.78 Å away) moves about 0.05 Å outwards.", "Formation energy, not settled: 0.72 eV with the Fermi level in mid-gap (−0.82 eV at the valence-band top and 0.71 eV at the conduction-band bottom), under the conditions of growth that favour the defect most, with a chemical potential, counted from the element at 0 K, of −1.19 eV for F, in equilibrium with solid BaNiF₅ (structure by analogy). Under the conditions that favour it least, it costs 0.10 eV more. Where the energy is below zero, the defect would form until it had moved the Fermi level.", "At a charge of +1 the defect can capture an electron from the conduction-band bottom, which frees 2.54 eV. Its luminescence isn't settled, since its levels aren't, so these numbers are only for information. The atoms then move, by 3.1 amu^½ Å in mass-weighted distance, and give 0.99 eV to phonons, so the emission peaks at 1.54 eV. Of that relaxation, 0.39 eV is the correction for the cell's size, mostly for the ions' polarisation beyond it. The motion and its forces are only those within the cell. By the forces that set off that motion, the phonons' mean energy is 56 meV, and so the Huang–Rhys factor is 18. That makes the band 0.56 eV wide at half its height in the cold, and 0.62 eV at 300 K. The two states' parabolas cross 0.60 eV up, which is the classical barrier to capture without light. Any error in HSE06's gap passes into these energies.", "At a charge of 0 at least one starting structure didn't settle, or rearranged the whole cell, and is left out. This method has missed carriers that trap themselves on low-spin Co in its oxides, so it may miss one on Ni here, and a level near a band edge may in truth be deeper. (0/−1) lies inside r²SCAN's own conduction band, and is in the gap only if it really stays put while that edge moves to HSE06's.", "The remaining notes are on the crystal's structure and ground state.", "Learned potentials relaxed some other structures of this formula and put them higher, and DFT didn't calculate them, so one may still be lower."]}, "run_times": {"this_property": ["Our DFT code, r²SCAN single point (8 atoms, 100 k-points): 5 s on 4 vCPUs (AMD EPYC).", "Our DFT code, HSE06 single point with band energies (8 atoms, 5×5×5 k-mesh, bands at 1 k-point): 30 s on 16 vCPUs (AMD EPYC).", "Our DFT code, r²SCAN single point with band energies (8 atoms, 160 k-points, bands at 4 k-points): 6 s on 4 vCPUs (AMD EPYC).", "Our DFT code, r²SCAN DFPT Γ-point phonons, permittivity and Born charges with their ground state (8 atoms, 175 k-points, further k-points of its own for the field's response): 22 s on 16 vCPUs (AMD EPYC).", "pydefect, finite-size charge corrections, 5 runs: 2 to 3 s each on 4 vCPUs, summing to 11 s.", "Its runs, timed or not, include those on the perfect crystal, and any on an element, but not those behind its hull of competing phases."]}}